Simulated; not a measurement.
{"formula": "BaPtGa3", "space_group": "I4mm", "property": "electric field gradients and quadrupole couplings", "method": {"name": "r²SCAN", "program": "dft", "known_error": "These runs use's own PAW data, which differ from the ground state's."}, "notes": ["The gradients are for atoms at rest. Vzz is the tensor's principal value of largest size. A coupling is the size of eQVzz/h, for the isotope's tabulated quadrupole moment Q (Stone, IAEA, INDC(NDS)-0833, 2021). A site's number counts its element's sites in the structure's order.", "Spin–orbit coupling is left out, which can move the gradients at and beside Pt. In our tests it moved some heavy elements' by next to nothing, and Bi's in Bi₂Se₃ by over half.", "We haven't compared a gradient at Pt with measurement, so the known error doesn't cover it."], "caution": "Some of these results are doubtful; see the notes after them.", "values": {"sites": {"Ba": {"Vzz_1e21_V_per_m2": 6.56, "asymmetry": 0.0, "isotope": "137Ba", "quadrupole_coupling_size_MHz": 37.4, "highest_NQR_line_MHz": 18.7}, "Pt": {"Vzz_1e21_V_per_m2": -3.65, "asymmetry": 0.0, "Vzz_axis": "along c (towards a neighbouring Ga)"}, "Ga1": {"Vzz_1e21_V_per_m2": -2.19, "asymmetry": 0.0, "isotope": "69Ga", "quadrupole_coupling_size_MHz": 9.05, "highest_NQR_line_MHz": 4.53}, "Ga2": {"Vzz_1e21_V_per_m2": 6.28, "asymmetry": 0.06, "isotope": "69Ga", "quadrupole_coupling_size_MHz": 26.0, "highest_NQR_line_MHz": 13.0}}}, "structure": {"cell": {"a": 4.522, "c": 10.679}, "sites": [["Ba", "2a", 0, 0, 0], ["Pt", "2a", 0, 0, 0.365], ["Ga", "2a", 0, 0, 0.606], ["Ga", "4b", 0, 0.5, 0.2512]], "relaxed_in": "r²SCAN", "starting_structure": "a calculated one from the Alexandria database"}, "ground_state": {"method": "r²SCAN", "program": "dft", "energy_above_hull_meV_per_atom": 8, "magnetic_order": "none"}, "notes_on_the_results": {"notes": ["By Löwdin's projections in the DFT code, Pt's d orbitals hold 9.02 electrons, and dxy + dx²−y² − (dxz + dyz)/2 − dz² is −0.01, with z along the axis of Vzz. These counts move charge from anions to cations, so they compare only between sites with like neighbours, and to about 0.03 electron. A positive imbalance makes Vzz more positive, but uneven p orbitals, which aren't counted, often outweigh it.", "The gradient at Pt is what is left of large parts that cancel.", "At Ba, Ga1 and Ga2, a coarser mesh of k-points may change the gradient by up to a quarter, or by 0.04 × 10²¹ V/m² where it is small."]}, "run_times": {"this_property": ["r²SCAN single point with electric field gradients (5 atoms, 3,888 k-points): 26 s on 4 vCPUs (Intel Xeon).", "r²SCAN single point with electric field gradients on a coarser k-mesh as a check (5 atoms, 1,600 k-points): 44 s on 4 vCPUs (Intel Xeon).", "r²SCAN single point (5 atoms, 864 k-points): 17 s on 4 vCPUs (AMD EPYC).", "Together these used 5.8 vCPU-minutes."]}}